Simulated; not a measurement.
{"series": "TiBr4* + H* → TiBr3* + HBr*, on the clean faces of conductors", "what_changes": "the face", "about": "These values are gathered from the members' own records, and the series may have further members that aren't given here. A pair of members is compared in the methods that have both. The methods disagree on it if two put it in opposite orders, each by more than any stated margin, and it's otherwise too close to tell if one is within that margin. Signs are counted likewise. A percentage is null where the mean size is within the margin. Agreement between methods doesn't show that they're right.", "quantities": [{"quantity": "the reaction's energy, in eV", "methods_and_checks": ["Plane-wave PAW DFT. rev-vdW-DF2 made the structures and vibrations, from starts that learned potentials proposed, and r²SCAN+rVV10, optB88-vdW and RPBE are single points on those structures. optB88-vdW is close kin to rev-vdW-DF2, so their agreement shows little, and RPBE has no dispersion, so it binds large fragments too weakly. A star marks what is adsorbed. Each fragment is alone in its cell on a clean face, where a film that grows is crowded and rough. Energies are electronic, with no zero-point energy unless they say so. Against 9 binding energies of H, O and small molecules on Ru, Rh and Ir, derived from measurements, the mean absolute error was 0.33 eV (29% of the mean size) in rev-vdW-DF2, 0.49 (43%) in r²SCAN+rVV10, 0.33 (29%) in optB88-vdW and 0.29 (25%) in RPBE. In rev-vdW-DF2, all of them were too strong. RPBE's error is mostly that of NH₃ and two alkanes, which it binds too weakly or not at all. In rev-vdW-DF2, 7 differences between them of over 0.2 eV (0.61 on average) were 25% off, and 100% had the right sign. So rev-vdW-DF2 missed our pass mark (0.2 eV and 25%, with differences under 50% off and 85% right in sign). Trends between faces are barely tested. No measured case had a halogen, a precursor or a large ligand, or was on Mo or a compound. In all 26 whole reactions that were checked against tabulated enthalpies (of metal halides, carbonyls and RuO₄), all four methods put the way from the gaseous precursor to the film too far uphill, by a mean 1.6 to 1.9 eV a molecule (47% to 57% of the mean size). Their spread doesn't show this error, and how it's shared among the steps is unknown."], "members": [{"member": "Al₃Ti(110)", "note": "TiBr4* has a moment in r²SCAN+rVV10 that differs from rev-vdW-DF2's by over 2 μB, so that energy may include the slab's own magnetism. TiBr4* had the program's warning on its electronic state: unconfirmed state. TiBr3* has a moment in r²SCAN+rVV10 that differs from rev-vdW-DF2's by over 2 μB, so that energy may include the slab's own magnetism. TiBr3* had the program's warning on its electronic state: unconfirmed state.", "rev-vdW-DF2": 1.59, "r²SCAN+rVV10": 1.64, "optB88-vdW": 1.61, "RPBE": 1.22}, {"member": "C49-TiSi₂(021)", "note": "TiBr4* is taken as it lands from the gas, with no full bond from its Ti to the slab. A form with one may be much lower, and may be the one in which it lands on another face. TiBr3* moves an atom of the slab by 1.33 Å, so it doesn't simply lie on the face as that was cut.", "rev-vdW-DF2": 0.19, "r²SCAN+rVV10": 0.21, "optB88-vdW": 0.3, "RPBE": 0.87}, {"member": "C54-TiSi₂(111)", "rev-vdW-DF2": 0.95, "r²SCAN+rVV10": 1.09, "optB88-vdW": 1.03, "RPBE": 0.74}, {"member": "C54-TiSi₂(131)", "rev-vdW-DF2": 0.82, "r²SCAN+rVV10": 0.8, "optB88-vdW": 0.74, "RPBE": 0.29}, {"member": "TiSi(210)", "rev-vdW-DF2": 1.03, "r²SCAN+rVV10": 0.98, "optB88-vdW": 1.02, "RPBE": 0.63}, {"member": "γ-TiAl(110)", "note": "TiBr3* has a moment, but r²SCAN+rVV10 would make the whole slab a magnet. So that method ran without spin, and its energy includes rev-vdW-DF2's change with spin, of -0.00 eV. TiBr3* has a moment in RPBE that differs from rev-vdW-DF2's by over 2 μB, so that energy may include the slab's own magnetism.", "rev-vdW-DF2": 1.98, "r²SCAN+rVV10": 2.17, "optB88-vdW": 2.01, "RPBE": 1.63}]}, {"quantity": "the barrier, as the rise from the reactants to the highest of them, the top and the products, in eV"}]}